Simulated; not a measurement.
{"property": "XPS core-level shifts at a defect", "host": "monoclinic HfO₂", "formula": "HfO2", "space_group": "P2_1/c", "defect": "N on a site of O next to an interstitial H", "symbol": "N_O–H_i(0)", "charge": 0, "series": ["Core-level shifts of N in monoclinic HfO₂", "Core-level shifts of the host's atoms around a guest on a site of O next to an interstitial H in monoclinic HfO₂"], "method": "Every value is calculated by DFT, and not measured, in the plane-wave PAW program VASP 6.6.1. The cell has 144 sites, on a lattice from r²SCAN in our DFT code, with one mean-value k-point, a cutoff of 410 eV and the PAW files H, Hf_sv_GW, N and O. The start is the lowest state of this charge in an earlier search of many sites, shapes and spins, in r²SCAN and HSE06. Its relaxation is in the meta-GGA r²SCAN, as a closed shell. That state's bonds, charges and core levels are used to choose at most three atoms, within 5.5 Å of the defect. On that structure, r²SCAN, the screened hybrid HSE06 and the GGA PBEsol give each one's binding energy as the difference of two total energies (ΔSCF), without and with a whole core hole. Its electron leaves the cell, the valence electrons relax, and the atoms and the other core electrons are held. The hole has no spin, and there is no spin–orbit coupling. Such an energy holds a constant of the PAW file, so only its shift is given, from a reference in the same supercell. Our own code aligns each cell with the perfect one by its far atoms' core levels, and takes out the potential of a charged defect's images, as Kumagai and Oba's point charges (Phys. Rev. B 89, 195205) in the crystal's calculated static permittivity. Bader charges are from critic2, with the smooth valence density summed in the whole density's basins, so they can differ from all-electron ones. The warm-ups start from neutral atoms' density, which in a charged cell draws a harmless warning from VASP's mixer (BRMIX).", "definitions": "A positive shift is to a higher binding energy. It's that between two peaks of one sample, with one Fermi level, in the limit of few defects. A defect that moves the Fermi level also moves all the peaks together, which isn't counted. A charged defect's own potential is counted, with no screening by free carriers or by a nearby defect of the other sign. The initial-state part is from the Kohn–Sham core level in the ground state, and the screening part is the rest, which is negative where the electrons screen the hole better than at the reference. The final state is the one that an SCF with a closed shell reached, and there are no satellites, widths or intensities. Few atoms lie beside a dilute defect, so a shift doesn't show that its peak could be seen. A small v is a vacancy.", "lab_check": "This method missed its lab check, whose mark was a mean miss of 25%. On 36 shifts of a host's atom with one or two known bonds changed, r²SCAN's mean miss was 0.63 eV, or 56% of the measured shifts' mean size (59% in HSE06 and 52% in PBEsol). Of the 34 that were measured at 0.3 eV or more, it gave 33 the right sign and 1 almost no shift, but it gave the smaller shift of Si–H in silicon the wrong sign. All are lines of O, C, Si, Ge or As, so no metal's line was checked, and none was measured at a lone defect in a bulk crystal. They are of the same bond at a surface, at an interface or in a film, where its strain, screening and charge differ. Our shift was too large in 13 of the 14 where our defect was charged (mostly O–H), and too small in 15 of the 22 where it was neutral. On 6 shifts between two forms of a guest, mostly in heavily doped or implanted samples, r²SCAN's mean miss was 2.55 eV (89%), with every sign right. Most of that miss is from two shifts in SiO₂ between forms of opposite charge, which it made about 2.5 times too large.", "known_error": "In our tests in r²SCAN, a cell about twice as large moved 35 shifts at 16 charged defects by a mean 0.02 eV (1.5% of their mean size) and at most 0.08, and 12 shifts at 6 neutral ones by a mean 0.04 eV (6%) and at most 0.15, at a deep defect in silicon. A cutoff of 600 eV with harder PAW files for the light elements moved 20 shifts by a mean 0.01 eV (0.7%). Like atoms' core levels in the perfect cells differ by up to 0.04 eV, and mostly by under 0.01, so a shift of under 0.1 eV means little. Searching 61 defects again, with three times the random moves, found a lower state at 7 of their 183 stable charges (4%).", "notes": ["H has no core level.", "In our tests on a few gas molecules, this PAW file for Hf, with its frozen core, made Hf 4f shifts from the HfO₂ molecule's line about 0.3 eV (19%) larger than all-electron ΔSCF's in PySCF."], "lines": [{"line": "N 1s", "atom": "N1", "which": "the defect's own N", "neighbours_in_r²SCAN": "1 H at 1.03 Å, 3 Hf at 2.11 to 2.19 Å and 2 O at 2.58 to 2.63 Å", "Bader_charge_in_r²SCAN_e": -1.54, "against": "the line of N_O(-1) in the same crystal", "shift_eV": {"r²SCAN": 1.13, "HSE06": 1.12, "PBEsol": 0.98}, "agreement_between_methods": "The three methods agree on the sign. They span 0.15 eV, or 14% of their mean size.", "parts_in_r²SCAN_eV": {"initial_state": 0.57, "screening": 0.56}, "alignment_and_images_included_in_r²SCAN_eV": 0.19, "reference_sites_in_r²SCAN": [{"neighbours": "4 Hf at 2.10 to 2.17 Å and 4 O at 2.57 to 2.70 Å", "Bader_charge_e": -1.7}]}, {"line": "Hf 4f", "atom": "Hf4", "which": "the Hf whose bonds the defect changes most, or one of several such, which is on or near a site of its own, 2.1 Å from the nearest part of the defect", "neighbours_in_r²SCAN": "6 O at 2.07 to 2.21 Å, 1 N at 2.11 Å and 1 H at 2.37 Å", "Bader_charge_in_r²SCAN_e": 2.61, "against": "the line of Hf in the perfect crystal", "shift_eV": {"r²SCAN": -0.2, "HSE06": -0.21, "PBEsol": -0.19}, "agreement_between_methods": "The three methods agree on the sign. They span 0.02 eV, or 10% of their mean size.", "parts_in_r²SCAN_eV": {"initial_state": -0.15, "screening": -0.05}, "alignment_and_images_included_in_r²SCAN_eV": 0.02, "reference_sites_in_r²SCAN": [{"neighbours": "7 O at 2.04 to 2.25 Å", "Bader_charge_e": 2.65}]}, {"line": "O 1s", "atom": "O9", "which": "of the O at and around the defect, the one with the largest initial-state shift, which is on or near a site of its own, 2.6 Å from the nearest part of the defect", "neighbours_in_r²SCAN": "4 Hf at 2.12 to 2.28 Å and 1 N at 2.58 Å", "Bader_charge_in_r²SCAN_e": -1.36, "against": "the line of O on the same kind of site in the perfect crystal", "shift_eV": {"r²SCAN": -0.15, "HSE06": -0.15, "PBEsol": -0.15}, "shift_from_the_mean_line_of_all_its_sites_eV": {"r²SCAN": 0.09, "HSE06": 0.11, "PBEsol": 0.09}, "agreement_between_methods": "The three methods agree on the sign. They span 0.00 eV, or 0% of their mean size.", "parts_in_r²SCAN_eV": {"initial_state": -0.11, "screening": -0.04}, "alignment_and_images_included_in_r²SCAN_eV": 0.02, "reference_sites_in_r²SCAN": [{"is_this_atom's": true, "share": 0.5, "neighbours": "4 Hf at 2.14 to 2.25 Å", "Bader_charge_e": -1.35, "shift_from_the_mean_eV": 0.24}, {"share": 0.5, "neighbours": "3 Hf at 2.04 to 2.14 Å", "Bader_charge_e": -1.29, "shift_from_the_mean_eV": -0.24}]}], "structure_in_r²SCAN": {"shape": "One N lies on a 3-fold site of O, with 1 H at 1.03 Å, 3 Hf at 2.11 to 2.19 Å and 2 O at 2.58 to 2.63 Å. One H lies between the sites, with 1 N at 1.03 Å, 3 O at 2.13 to 2.46 Å and 2 Hf at 2.37 to 2.48 Å. Those two atoms are 1.03 Å apart. The site of O that holds N is of kind 2 of 2, which has 3 Hf at 2.04 to 2.14 Å in the perfect crystal.", "largest_force_eV_per_Å": 0.02, "triplet_above_the_closed_shell_at_this_structure_and_k_point_eV": 4.58, "nearest_and_most_shifted_atoms": {"columns": "atom, x, y and z (Å from the defect's middle), Bader charge (e), and initial-state shift (eV; Hf 4f, N 1s and O 1s) from its own site in the perfect crystal, or for one of the defect's own atoms from its reference", "rows": ["N1 0.233 0.363 -0.278 -1.54 +0.57", "H2 -0.233 -0.363 0.278 +0.38 –", "Hf3 -0.912 2.025 0.331 +2.62 -0.13", "Hf4 2.091 -0.630 -0.122 +2.61 -0.15", "O5 0.876 -2.159 0.575 -1.30 -0.02", "Hf6 -0.433 -0.188 -2.295 +2.62 -0.13", "O7 -1.532 -1.743 -1.095 -1.36 +0.00", "O8 -1.939 -1.636 1.512 -1.36 +0.02", "O9 -2.047 0.952 -1.324 -1.36 -0.11", "O10 1.311 -1.258 -2.041 -1.30 -0.06", "O11 -0.182 1.389 2.272 -1.29 -0.07", "O12 -2.464 0.871 1.303 -1.35 -0.01", "Hf13 -1.320 -0.162 2.947 +2.64 -0.01", "O14 0.839 3.059 0.589 -1.29 +0.02", "O15 0.721 1.342 -2.966 -1.29 +0.06", "Hf16 -3.100 -0.601 -0.122 +2.65 +0.00", "O17 3.095 0.931 -1.313 -1.35 +0.07"]}, "references": {"N_O(-1)": "One N lies on a 4-fold site of O, with 4 Hf at 2.10 to 2.17 Å and 4 O at 2.57 to 2.70 Å. The site of O that holds N is of kind 1 of 2, which has 4 Hf at 2.14 to 2.25 Å in the perfect crystal."}, "primitive_cell_Å": ["5.1136 0.0000 -0.0068", "0.0000 5.1816 0.0000", "-0.8647 0.0000 5.2237"], "supercell_matrix": [[-1, 2, -1], [1, 2, 1], [2, -1, -1]], "nearest_image_Å": 12.4}, "run_times": ["r²SCAN relaxation in VASP, with core levels and a triplet's single point, 2 runs (144 to 145 atoms): 472 to 1,526 s each on 16 vCPUs (AMD EPYC).", "r²SCAN relaxation of the perfect cell in VASP, with core levels and Bader charges (144 atoms): 341 s on 16 vCPUs (AMD EPYC).", "r²SCAN single point in VASP, and its Bader charges in critic2, 3 runs (144 to 145 atoms): 259 to 274 s each on 16 vCPUs (AMD EPYC, Intel Xeon).", "r²SCAN single points without a core hole and with each, in VASP, from a semilocal warm-up, 4 runs (144 to 145 atoms): 404 to 1,484 s each on 16 vCPUs (AMD EPYC).", "HSE06 single point without a core hole, in VASP, from a semilocal warm-up, 3 runs (144 to 145 atoms): 1,096 to 1,596 s each on 16 vCPUs (AMD EPYC, Intel Xeon).", "HSE06 single point with a core hole, in VASP, from a semilocal warm-up, 7 runs (144 to 145 atoms): 1,254 to 2,373 s each on 16 vCPUs (AMD EPYC, Intel Xeon).", "PBEsol single points without a core hole and with each, in VASP, from a semilocal warm-up, 4 runs (144 to 145 atoms): 370 to 549 s each on 16 vCPUs (AMD EPYC).", "PBEsol single point without a core hole, in VASP, from a semilocal warm-up (144 atoms): 222 s on 16 vCPUs (AMD EPYC)."]}